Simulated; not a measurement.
{"formula": "KNiFe2Br8", "space_group": "P1", "property": "band gap", "method": {"name": "HSE06, without phonons or spin–orbit coupling", "program": "dft", "known_error": "In our tests on 44 magnetic insulators of 3d metals, HSE06 missed the measured gap, mostly an edge of absorption, by 0.7 eV on average, and was usually too wide."}, "notes": ["The least direct gap is taken within one spin.", "HSE06's band edges were sought on its k-mesh, at points where the ground state's bands lie at or near their edges, and where its own levels pointed to a narrower gap. So a place that symmetry doesn't fix is usually taken from those bands, and is only rough.", "Coordinates of k are in the reciprocal axes of the conventional cell.", "The remaining notes are on the crystal's structure and ground state.", "r²SCAN+U+rVV10 can choose the wrong magnetic order, or give one to a crystal that really has none.", "With a U, an order of the d orbitals can distort a crystal far more than it really does."], "caution": "The crystal's structure or ground state is in some doubt; see the notes after the results.", "structure": {"cell": {"a": 6.441, "b": 6.445, "c": 9.217, "alpha": 84.25, "beta": 84.69, "gamma": 69.93}, "sites": [["K", "1a", 0, 0, 0], ["Ni", "1a", 0.9878, 0.0163, 0.5152], ["Fe", "1a", 0.3784, 0.4106, 0.2972], ["Fe", "1a", 0.6233, 0.6526, 0.7225], ["Br", "1a", 0.2104, 0.7493, 0.7067], ["Br", "1a", 0.2335, 0.2605, 0.5098], ["Br", "1a", 0.264, 0.804, 0.3049], ["Br", "1a", 0.2878, 0.3414, 0.0729], ["Br", "1a", 0.6608, 0.7231, 0.967], ["Br", "1a", 0.7302, 0.2398, 0.7092], ["Br", "1a", 0.7569, 0.7864, 0.488], ["Br", "1a", 0.7727, 0.2898, 0.3]], "relaxed_in": "r²SCAN+U+rVV10 (U = 2.4 eV on Ni and 2.5 eV on Fe)", "starting_structure": "a calculated one from the Alexandria database"}, "values": {"band_gap_eV": 1.46, "gap_type": "indirect, but nearly direct", "valence_top_at": "near k = (−0.19, 0.34, 0.5)", "conduction_bottom_at": "zone-boundary point k = (0.5, 0.5, 0.5)", "least_direct_gap_eV": 1.48, "least_direct_gap_at": "zone-boundary point k = (0, 0.5, 0.5)", "sizes_of_the_largest_moments_within_atomic_spheres_μB": {"Fe": 3.9, "Ni": 1.62, "Br": 0.16}}, "ground_state": {"method": "r²SCAN+U+rVV10", "program": "dft", "energy_above_hull_meV_per_atom": 85, "band_gap_eV": 0.91, "magnetic_order": "ferrimagnetic", "kind_of_order_is_decided_in_this_method": false}, "notes_on_the_results": {"notes": ["Both edges belong to the minority spin.", "The remaining notes are on the crystal's structure and ground state.", "The crystal's relaxation began in space group C2/m with 12 atoms in the primitive cell, and didn't keep that symmetry.", "The magnetic order is undecided, since the lowest states are too close to rank with confidence."]}, "run_times": {"this_property": ["HSE06 single point with band energies (12 atoms, 24 k-points, bands at 10 k-points, spin-polarised): 73 s on 16 vCPUs (Intel Xeon)."]}}